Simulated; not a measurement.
{"formula": "TlCuHfS3", "space_group": "Cmcm", "property": "lattice thermal conductivity", "of": {"temperature_K": 600}, "method": {"name": "the phonons' Boltzmann equation with three-phonon, four-phonon and isotope scattering, and wave-like tunnelling between branches, on forces from r²SCAN", "program": "The DFT code, phono3py 4.13 and FourPhonon 1.3, with our own scripts for the force constants", "known_error": "In our tests near 300 K, some in PBEsol, crystals that were too anharmonic for this method or had imaginary modes came out at 0.3 to 4 times the measured value."}, "notes": ["The crystal is taken as perfectly ordered, and any mixing of its elements on one kind of site, as in a solid solution, would usually lower the conductivity, and greatly if their masses differ widely.", "An element's sites are numbered in the order in which the structure lists them.", "Wavevectors q are in the reciprocal axes of the conventional cell. After ≡ comes the shortest equivalent one.", "The vibrations are calculated without spin–orbit coupling, which can shift them with such heavy atoms.", "The remaining notes are on the crystal's structure and ground state.", "r²SCAN puts Cu's and Ag's filled d levels too high, so such a compound's gap is typically 0.6 to 1.1 eV too narrow, and can close."], "caution": "Some of these results are doubtful; see the notes after them.", "values": {"conductivity_W_per_m_K": null}, "structure": {"cell": {"a": 3.704, "b": 14.248, "c": 9.76}, "sites": [["Tl", "4c", 0, 0.2578, 0.25], ["Cu", "4c", 0, 0.5398, 0.25], ["Hf", "4a", 0, 0, 0], ["S", "4c", 0, 0.9409, 0.25], ["S", "8f", 0, 0.3795, 0.5486]], "relaxed_in": "r²SCAN", "starting_structure": "a calculated one from the Materials Project"}, "ground_state": {"method": "r²SCAN", "program": "dft", "energy_above_hull_meV_per_atom": 0, "magnetic_order": "none"}, "notes_on_the_results": {"notes": ["The conductivity isn't settled, since in displacements as large as thermal motion's at 600 K the cubic forces are 30.1% of the harmonic ones, and we trust force constants of the lattice at rest only up to 30%. The fitted force constants give no imaginary phonon.", "Its phonons' widths are on average 11.8% of their frequencies, where we trust this perturbation theory only up to 8%. Without four-phonon scattering, whose calculated rates are unsure once they are so high, the mean width would be 5.8%. The solution itself came to 0.80 W/(m K), as a mean over directions. That and the figures below may be far off, and count as no values. In our tests, crystals that were too anharmonic mostly came out at 0.4 to 0.9 times their measured conductivities, but CuI at 4 times. The force constants were fitted to the forces in 118 randomly displaced supercells, with Born charges found by perturbation theory with r²SCAN.", "By direction, the solution came to 1.09 W/(m K) along a, 0.27 along b and 1.03 along c.", "The heat capacity is 1.89 MJ/(m³ K). In displacements as large as classical thermal motion's, the cubic forces are 30% of the harmonic ones. The strongest bonds set that figure, which says little of a loosely held atom. Over all the modes, most of which carry little heat, the phonons' widths are on average 11.8% of their frequencies, and would be 5.8% without four-phonon scattering. Four-phonon collisions make 32% of the scattering of those that carry the heat.", "Half of the heat is carried by phonons below 80 cm⁻¹, and nine tenths below 197, in a spectrum that reaches 346. Half is carried by free paths of over 2.4 nm, in modes that hold 4.4% of the heat capacity. Half is carried by phonons that are faster than 1.9 km/s, and half by those that live longer than 1.2 ps. These medians follow whichever modes still carry the heat, so more scattering can raise them. Those figures are of the mean over directions. In the worst one, half of the heat is carried by modes that hold 0.04% of the heat capacity, and the carriers' velocities have a median component that way of 1.6 km/s, and their lifetimes a median of 11 ps. In the best, those are 2.7%, 1.9 km/s and 1.2 ps.", "By frequency, in steps of 25 cm⁻¹ from zero, the shares of the heat are 15, 11, 20, 17, 20, 3, 1, 3, 2 and 2%, with 5% above 250. By branch, counted from the lowest at each wavevector, the first 6 carry 3, 8, 8, 1, 2 and 1%, and the other 30 together 77%.", "These are the 8 modes with the largest shares of the heat on this mesh of 750 wavevectors, each with its number of equivalent wavevectors, its frequency, speed and lifetime, and their joint share: branch 3 at q = (1/15, 0, 0), ×2, 23 cm⁻¹, 3.1 km/s, 17 ps, 2.5%; branch 3 at q = (0, 1/5, 0), ×2, 13 cm⁻¹, 2.8 km/s, 31 ps, 2.4%; branch 2 at q = (0, 0, 1/5), ×2, 14 cm⁻¹, 1.9 km/s, 33 ps, 2.0%; branch 3 at q = (1/15, 1/5, 0), ×4, 26 cm⁻¹, 2.8 km/s, 6.7 ps, 1.2%; branch 2 at q = (1/15, 1/5, 0), ×4, 14 cm⁻¹, 1.7 km/s, 15 ps, 1.0%; branch 2 at q = (0, 1/5, 1/5), ×4, 16 cm⁻¹, 1.7 km/s, 11 ps, 0.9%; branch 2 at q = (1/15, 0, 0), ×2, 13 cm⁻¹, 1.8 km/s, 17 ps, 0.8%; branch 8 at q = (1/15, 1/5, 1/5), ×8, 48 cm⁻¹, 3.4 km/s, 1.8 ps, 0.7%. The modes nearest Γ also stand for the longer waves that the mesh misses, so their shares, and those of the lowest frequencies, depend on the mesh. The four-phonon rates are sampled at random, so the lifetime and share of a mode that is scattered mostly that way can be far off.", "It would be 48% higher without four-phonon scattering, the same with one isotope of each element, and 2% lower by relaxation times, which treat every collision as resisting the flow. Tunnelling between modes gives 28% of it, or 0.23 W/(m K), which is left out of the shares of the heat above. Our own correction for the longest sound waves, which phono3py's mesh samples poorly, gives 4% of the conductivity. In grains of 100 nm, whose walls scatter every phonon, it is 0.76 W/(m K), or 95% as much. That includes 0.23 W/(m K) of tunnelling, which was calculated again with the walls' scattering added to the modes' widths. Of the heat in those grains, tunnelling aside, half is carried below 83 cm⁻¹ and nine tenths below 198, and the lowest three branches carry 15%. With tunnelling, the conductivity within such a grain is 1.04 W/(m K) along a, 0.23 along b and 1.00 along c. Tunnelling isn't calculated again for the mean values without four-phonon scattering and with one isotope of each element, but is held at 0.23 W/(m K).", "By the fitted force constants, the lowest optical mode at Γ is 29 cm⁻¹, moving the atoms mostly along a, with 99% of its kinetic energy on Tl; and the lowest mode of the waves that double the cell, at the zone-boundary point q = (1, 0, 0) ≡ (0, 1, 0), is 22 cm⁻¹, moving the atoms mostly along c, with 57% of its kinetic energy on Hf, 18% on S (10% on S2), 15% on Tl and 10% on Cu. Under 40 cm⁻¹ the fit can be off by tens of cm⁻¹, and can hide a weak instability. A mode can be low because its atoms are heavy, so these shares needn't show which atom is held most loosely.", "At 600 K its phonons are strongly damped. Heat then also shifts their frequencies, which is left out, and can change the value by a third or more.", "A separate calculation of its harmonic spectrum, by frozen waves, found no imaginary mode at its own wavevectors."]}, "run_times": {"this_property": ["Drawing of randomly displaced supercells: 2 s on 4 vCPUs (AMD EPYC).", "r²SCAN single point, 104 runs: from 8 s (36 atoms, 10 k-points) to 62 s (60 atoms, 24 k-points) on 16 vCPUs, summing to 34 min.", "r²SCAN single point, 18 runs: from 24 s (36 atoms, 2×2×2 k-mesh) to 76 s (48 atoms, 5 k-points) on 4 vCPUs (AMD EPYC), summing to 11 min.", "r²SCAN DFPT permittivity and Born charges with their ground state (12 atoms, 120 k-points, further k-points of its own for the field's response): 64 s on 16 vCPUs (AMD EPYC).", "phono3py and FourPhonon, phonon Boltzmann transport with three-phonon scattering and randomly sampled four-phonon processes, after a fit of force constants to given forces (12 atoms, 750 three-phonon q-points): 4.7 min on 16 vCPUs (AMD EPYC).", "Together these used 11 vCPU-hours."]}}